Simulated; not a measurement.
{"formula": "Sc2Mn3Ru", "space_group": "C2/m", "property": "magnetic ground state among collinear orders", "method": {"name": "r²SCAN", "program": "our DFT code", "known_error": "On metals of V to Ni other than oxides and halides in our tests, it told rightly whether a magnet has a net moment or is an antiferromagnet in 82 of 96, made strong magnets' net moments 14% too large on average, and gave moments to 13 of 22 that have no magnetic order. Its competing phases and elements may have used any of our builds. Put on one zero, their energies agreed within 0.13 meV per atom in nine of ten, but about one magnetic run in fifty ended in another state."}, "notes": ["The moments are spins alone, and a site's is that within a sphere whose radius is about 0.4 of its atom's shortest bond.", "A label such as Mn1 counts that element's sites, in the structure's order.", "Moments that are too large can reverse the polarisation's sign, as they do in iron.", "In our tests r²SCAN made most magnetic metals' net moments too large, a few by over half. A weak moment can be several times too large, and even a large one may not be real.", "r²SCAN's large moments on Mn made several metals' volumes over 5% too large in our tests."], "caution": "Some of these results are doubtful; see the notes after them.", "structure": {"cell": {"a": 8.57, "b": 5.281, "c": 5.224, "beta": 124.06}, "sites": [["Sc", "4i", 0.3722, 0, 0.6222], ["Mn", "2a", 0, 0, 0], ["Mn", "4e", 0.25, 0.25, 0], ["Ru", "2c", 0, 0, 0.5]], "relaxed_in": "r²SCAN", "starting_structure": "a calculated one from the Alexandria database"}, "values": {"magnetic_order": "ferrimagnetic", "kind_of_order_is_decided_in_this_method": true, "net_moment_μB_per_formula_unit": 2.46, "magnetisation_T": 0.29, "site_moments_μB": {"Sc": -0.22, "Mn1": -3.41, "Mn2": 3.24, "Ru": 0.1}, "spin_polarisation_at_fermi_level_percent": -20, "list_of_orders": [{"order": "the ground state's order (spins opposed in all of the Mn1–Mn2 pairs at 2.52 Å, none of the Mn2–Mn2 pairs at 4.28 Å and none at 4.54 Å)", "energy_meV_per_magnetic_atom": 0}, {"order": "spins opposed in all of the Mn1–Mn2 pairs at 2.52 Å, none of the Mn2–Mn2 pairs at 4.28 Å and all at 4.54 Å", "energy_meV_per_magnetic_atom": 52}, {"order": "spins opposed in half of the Mn1–Mn2 pairs at 2.52 Å, all of the Mn2–Mn2 pairs at 4.28 Å and all at 4.54 Å", "energy_meV_per_magnetic_atom": 53}]}, "ground_state": {"method": "r²SCAN", "program": "our DFT code", "energy_above_hull_meV_per_atom": 3}, "repeats": [{"of": "relaxation and ground state", "report": ["VASP relaxed Sc₂Mn₃Ru again in r²SCAN, from our DFT code's structure but with its own starting spins, with VASP's own PAW files and energies of the elements. Our DFT code's values are in brackets.", "It has space group C2/m, with a = 8.568 Å (8.570 Å), b = 5.282 Å (5.281 Å), c = 5.224 Å (5.224 Å), β = 124.09° (124.06°), and no atom shifted by more than 0.029 Å within the cell.", "Formation energy: −0.275 eV per atom (−0.278).", "Volume: 16.32 Å³ per atom (16.32).", "Gap: 0.00 eV (0.00).", "Net moment: 2.51 μB per formula unit (2.46).", "Largest site moment: 3.42 μB (3.41).", "Magnetism: ferrimagnetic, with a net moment of 2.51 μB per formula unit (μ₀M = 0.299 T). Spins are opposed in all of the Mn1–Mn2 pairs at 2.52 Å and in none of the Mn2–Mn2 pairs at 2.64 Å. The moments within atomic spheres, whose radii are about 0.4 of each atom's shortest bond and so grow with it, are Sc −0.21, Mn2 3.25, Mn1 −3.42, Ru 0.11 μB.", "This is the lowest state found from 17 collinear starts. On one structure from earlier in the search, far from the final one, rougher runs with fewer k-points give the states these energies in meV per Mn, by the share of Mn–Mn pairs that are opposed: this order (all at 2.52 Å, half at 2.58 Å, all at 4.50 Å, half at 4.56 Å and all at 4.59 Å), −262; all at 2.52 Å, half at 2.58 Å, none at 4.50 Å, half at 4.56 Å and all at 4.59 Å, −241; none at 2.52 Å, all at 2.58 Å, none at 4.50 Å, all at 4.56 Å and none at 4.59 Å, −234; all at 2.52 Å, half at 2.58 Å, none at 4.50 Å, half at 4.56 Å and none at 4.59 Å, −228; parallel on Mn with Sc opposed, 0. With each relaxed and with the full k-points, this state lies 250 meV per Mn below the state whose large Mn spins are parallel. The list leaves out further states, from −212 up.", "By our own fit to the orders' energies, the couplings compete. So a non-collinear order, which this search leaves out, is likely to be lower."], "run_times": {"this_calculation": ["VASP, r²SCAN single point (6 atoms, 48 k-points, spin-polarised, light settings): 2.7 min on 4 vCPUs (Intel Xeon).", "VASP, r²SCAN single point, 24 runs (spin-polarised): from 3.7 min (6 atoms, 7×7×7 k-mesh, light settings) to 2.5 h (12 atoms, 256 k-points) on 16 vCPUs, summing to 8.2 h.", "The learned potential PET-OMat, finite-difference Hessian to precondition DFT's relaxation, 11 runs: from 7 s to 10 s (both of those: 6 atoms) on 4 vCPUs, summing to 96 s.", "VASP, r²SCAN relaxation, 9 runs (spin-polarised): from 15 min (6 atoms, 192 k-points, 3 steps) to 3.4 h (12 atoms, 108 k-points, 8 steps) on 16 vCPUs, summing to 7.7 h.", "VASP, r²SCAN relaxation, 2 runs (12 atoms, spin-polarised): 1.7 h (108 k-points, 7 steps) and 3.0 h (256 k-points, 4 steps) on 32 vCPUs (AMD EPYC).", "VASP, r²SCAN single point with band energies (6 atoms, 8×8×8 k-mesh, bands at 326 k-points, spin-polarised): 29 min on 16 vCPUs (AMD EPYC).", "Together these used 414 vCPU-hours."]}}], "notes_on_the_results": {"notes": ["By their coarse meshes of k-points, the list's energies can be several meV off.", "The polarisation is averaged over about 0.1 eV, and is negative since it favours the minority spin.", "Spins are opposed in all of the Mn1–Mn2 pairs at 2.52 Å and in none of the Mn2–Mn2 pairs at 2.64 Å.", "This is the lowest state found from ten collinear starts. The list's distances and energies, per Mn, are from rougher runs with fewer k-points, on the structure relaxed from parallel spins. Some spins of a parallel start turned over by themselves, so there is no relaxed parallel state to compare with. The list leaves out further states, from +74 up."]}}